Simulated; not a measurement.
{"formula": "Ca3Pd8Zn", "space_group": "R3m", "property": "relaxed structure and formation energy", "method": {"name": "r²SCAN", "program": "dft", "known_error": "On alloys and other crystals with few anions or none in our tests, it missed measured formation enthalpies by 0.05 eV per atom and volumes by 1.5% on average. Its competing phases and elements may have used any of our builds. Put on one zero, their energies agreed within 0.13 meV per atom in nine of ten, but about one magnetic run in fifty ended in another state."}, "notes": ["The hull is built from a list of measured and predicted phases of these elements, in the same method. Most of those were relaxed by a learned potential and then loosely by DFT, which in a few left the potential's cell as it was.", "In our tests the cohesive energies of 22 transition metals missed by 0.4 eV per atom on average, and a compound carries its elements' errors in proportion.", "The states at the Fermi level are averaged over about 0.1 eV.", "A label such as Ca1 counts that element's sites, in the structure's order.", "The formation energy is relative to fcc Ca, fcc Pd (ferromagnetic in r²SCAN, unlike the real metal; the moments lower that metal by about 10 meV per Pd atom) and hcp Zn.", "Our list of phases has no other structure of this formula, so none was compared."], "values": {"formation_energy_eV_per_atom": -0.575, "energy_above_hull_meV_per_atom": 82, "cohesive_energy_eV_per_atom": 3.95, "band_gap_eV": 0.0, "states_at_fermi_level_per_eV_per_atom": 0.61, "unenhanced_sommerfeld_coefficient_mJ_per_K2_per_mol_of_atoms": 1.44, "density_g_per_cm3": 7.9, "volume_Å3_per_atom": 18.17, "magnetic_order": "none", "dimensions_of_bonding": 3, "is_polar": true, "nearest_neighbours_Å": {"Pd–Pd": 2.64, "Pd–Zn": 2.83, "Ca–Pd": 3.01}, "neighbours": {"Ca1": "12 Pd (3 at 3.01, 3 at 3.13 and 6 at 3.19 Å), 3 Zn at 3.16 Å and 1 Ca at 3.39 Å", "Ca2": "12 Pd (3 at 3.15, 6 at 3.16 and 3 at 3.17 Å) and 4 Ca at 3.39 Å", "Ca3": "12 Pd (6 at 3.02, 3 at 3.21 and 3 at 3.42 Å), 1 Zn at 3.33 Å and 3 Ca at 3.39 Å", "Pd1": "6 Pd (3 at 2.64 and 3 at 2.67 Å), 3 Zn at 3.11 Å and 3 Ca at 3.13 Å [distorted icosahedron]", "Pd2": "6 Pd at 2.70 Å and 6 Ca (3 at 3.15 and 3 at 3.21 Å) [icosahedron]", "Pd3": "6 Pd (3 at 2.67 and 3 at 2.70 Å), 1 Zn at 2.83 Å and 5 Ca (2 at 3.16, 2 at 3.19 and 1 at 3.42 Å) [icosahedron]", "Pd4": "6 Pd at 2.64 to 2.70 Å, 4 Ca (1 at 3.01, 2 at 3.02 and 1 at 3.17 Å) and 2 Zn at 3.31 Å [icosahedron]", "Zn": "12 Pd (3 at 2.83, 3 at 3.11 and 6 at 3.31 Å) and 4 Ca (3 at 3.16 and 1 at 3.33 Å)"}, "lowest_mixture_of_other_formulas": [{"formula": "CaPd2", "space_group": "Fd-3m", "share_of_atoms": 0.75, "formation_energy_eV_per_atom": -0.716, "structure_is_from": "the Materials Project"}, {"formula": "Pd2Zn", "space_group": "Pnma", "share_of_atoms": 0.25, "formation_energy_eV_per_atom": -0.48, "structure_is_from": "the Materials Project"}], "energy_above_that_mixture_meV_per_atom": 82}, "structure": {"cell": {"a": 5.367, "c": 26.225}, "sites": [["Ca", "3a", 0, 0, 0], ["Ca", "3a", 0, 0, 0.1294], ["Ca", "3a", 0, 0, 0.5152], ["Pd", "3a", 0, 0, 0.3165], ["Pd", "3a", 0, 0, 0.8172], ["Pd", "9b", 0.1677, 0.8323, 0.3993], ["Pd", "9b", 0.1665, 0.8335, 0.9014], ["Zn", "3a", 0, 0, 0.6422]], "relaxed_in": "r²SCAN", "before_relaxation": {"source": "a guess, made by putting other elements into a known structure and scaling its cell", "space_group": "R3m", "cell": {"a": 5.415, "c": 26.55}, "sites": [["Ca", "3a", 0, 0, 0], ["Ca", "3a", 0, 0, 0.1294], ["Ca", "3a", 0, 0, 0.5116], ["Pd", "3a", 0, 0, 0.3176], ["Pd", "3a", 0, 0, 0.8178], ["Pd", "9b", 0.167, 0.833, 0.4012], ["Pd", "9b", 0.1669, 0.8331, 0.9008], ["Zn", "3a", 0, 0, 0.6319]]}}, "notes_on_the_results": {"notes": ["DFT reaches this structure both by itself and after a learned potential has taken the relaxation's first steps. No distortion of lower symmetry was looked for, except any that an order of spins or orbitals brings, so the crystal may be unstable against one.", "No lower state came from starting with parallel spins."]}, "run_times": {"relaxation_and_ground_state": ["The learned potential PET-MAD, first guess at the structure, which DFT may not use (12 atoms): 14 s on 4 vCPUs (Intel Xeon).", "r²SCAN single point, 6 runs (12 atoms): from 10 s (196 k-points, light settings) to 25 s (500 k-points) on 4 vCPUs (AMD EPYC), summing to 1.7 min.", "r²SCAN relaxation (12 atoms, 196 k-points, 5 steps): 15 s on 16 vCPUs (AMD EPYC).", "r²SCAN relaxation (12 atoms, 64 k-points, 5 steps): 15 s on 4 vCPUs (AMD EPYC).", "r²SCAN single point with band energies (12 atoms, 242 k-points, bands at 98 k-points): 16 s on 16 vCPUs (AMD EPYC).", "Together these used 17 vCPU-minutes."]}}